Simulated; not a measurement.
{"formula": "Ga5O7(OH)", "space_group": "P6_3mc", "property": "piezoelectric response", "method": {"name": "r²SCAN, from the Berry phases and stresses of strained cells, the Born charges and the vibrations at Γ, at 0 K", "program": "dft", "known_error": "In our tests of r²SCAN on three crystals like wurtzite, d₃₃ was 2 to 20% from the measured one, and a soft crystal's coefficients, or those whose electrons' and atoms' parts largely cancel, can be much further off."}, "notes": ["The H nuclei's zero-point motion is left out, and can change the response greatly where a hydrogen bond is short or a group of atoms turns easily.", "The coefficients are the independent ones of one domain, in Voigt's notation, with x along a and y in the plane of a and b. e is for a held strain, and d for a free crystal. Both change sign in the inverted crystal.", "The remaining notes are on the crystal's structure and ground state.", "The gap in r²SCAN is typically 20 to 30% too narrow, by our tests."], "caution": "Some of these results are doubtful; see the notes after them.", "values": {"largest_longitudinal_e_C_per_m2": 0.42, "largest_longitudinal_d_pC_per_N": 2.9, "largest_shear_d_pC_per_N": 7.2, "size_of_hydrostatic_d_pC_per_N": 0.9, "largest_longitudinal_g_mV_m_per_N": 28.4, "largest_thickness_coupling_k2_percent": 0.6, "largest_shear_thickness_coupling_k2_percent": 2.9, "largest_clamped_film_e31f_C_per_m2": 0.5, "largest_harvesting_figure_GPa": 2.5, "e_C_per_m2": {"e15": 0.4, "e31": 0.26, "e33": 0.07}, "d_pC_per_N": {"d15": 7.2, "d31": 0.5, "d33": -0.2}, "elastic_constants_GPa": {"C11": 363, "C12": 158, "C13": 107, "C33": 300, "C44": 56.0}}, "structure": {"cell": {"a": 5.824, "c": 9.063}, "sites": [["Ga", "2b", "1/3", "2/3", 0], ["Ga", "2b", "1/3", "2/3", 0.3829], ["Ga", "6c", 0.1661, 0.8339, 0.6795], ["O", "2a", 0, 0, 0.0579], ["O", "2b", "1/3", "2/3", 0.7912], ["O", "6c", 0.165, 0.835, 0.2826], ["O", "6c", 0.4849, 0.5151, 0.5433], ["H", "2a", 0, 0, 0.4502]], "relaxed_in": "r²SCAN", "starting_structure": "a calculated one from the Materials Cloud three-dimensional crystals database, as copied in the data set Massive Atomic Diversity"}, "ground_state": {"method": "r²SCAN", "program": "dft", "energy_above_hull_meV_per_atom": 10, "magnetic_order": "none"}, "notes_on_the_results": {"notes": ["The longitudinal e is largest in size along any direction 53° from c, at +0.42 C/m². Of that, +0.01 comes from the electrons with the atoms held, and +0.41 from the atoms' shifts, to which the vibration at 439 cm⁻¹ (83% O and 17% Ga, by kinetic energy) gives +0.31.", "A plate's most nearly longitudinal thickness vibration has a coupling k² of up to 0.6%, with the plate's normal along any direction 49° from c. Along it, the static permittivity with the cell held is 11.6, and the stiffness against stretching is 281 GPa. A shear thickness vibration's k² is up to 2.9%, with the normal along any direction normal to c. Its motion is along (x, y, z) = (0.00, 0.00, 1.00) if the normal lies along x, with an e of 0.40 C/m² in size and a stiffness at zero field of 56.0 GPa. The static permittivity along that normal is 11.0.", "In a film that its substrate holds in the plane, the transverse coefficient e₃₁,f, which is the charge on its faces for a stretch in the plane, is up to 0.50 C/m² in size, with the film's normal along any direction 62° from c. With that normal, e₃₁,f is −0.50 C/m² for a stretch along (x, y, z) = (−0.47, 0.00, 0.88) if the normal lies between x and z, against −0.06 for one across that. Of the −0.50, +0.09 comes from the electrons with the atoms held, and −0.59 from the atoms' shifts, to which the vibration at 439 cm⁻¹ (83% O and 17% Ga, by kinetic energy) gives −0.51. The harvesting figure e₃₁,f²/ε is up to 2.5 GPa, with the normal along any direction 63° from c, where the film's relative permittivity is 11.4.", "In size, the largest longitudinal d is 2.9 pC/N, along any direction 55° from c. The largest voltage coefficient g of a plate with electrodes on its faces, which is d over the free crystal's permittivity, both along its normal, is 28.4 mV m/N, along any direction 56° from c. The largest shear coefficient of any cut is 7.2 pC/N in size, with the field along any direction normal to c, and the shear in a plane that contains the field. The hydrostatic coefficient, which is the polarisation that an equal pressure on all sides gives, is 0.9 pC/N in size. For a field along the polar axis, in whichever sense gives the larger result, the least of the three principal strain coefficients is −0.2 pC/N. That is no further from zero than its error of 0.8 pC/N, so its sign isn't settled."]}, "run_times": {"this_property": ["r²SCAN DFPT Γ-point phonons, permittivity and Born charges with their ground state (28 atoms, 48 k-points, further k-points of its own for the field's response): 63 s on 16 vCPUs (AMD EPYC).", "r²SCAN single point with Berry-phase polarisation, 3 runs (28 atoms, 75 k-points): 11 s each on 4 vCPUs (AMD EPYC), summing to 33 s.", "r²SCAN single point with Berry-phase polarisation, 2 runs (28 atoms, 75 k-points): 11 to 12 s each on 16 vCPUs (AMD EPYC).", "Together these used 25 vCPU-minutes."]}}